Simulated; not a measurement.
{"formula": "FeGa3", "space_group": "P4_2/mnm", "property": "sound speeds, the Debye temperature, and rough estimates of the thermal conductivity", "method": {"name": "Christoffel's equation for sound, starting from the crystal as relaxed in AM05", "program": "VASP 6.6.1", "run_in": "AM05", "by_quantity": ["Debye temperature, longitudinal speed of sound, transverse speed of sound: AM05, from the elastic constants"], "in_general": "The elastic constants, from strained cells in the ground state's own method, give the speeds and the Debye temperature. Cahill's model gives the conductivity of a glass, and Slack's formula a rough one for the crystal, with no scattering calculated and the anharmonicity guessed from Poisson's ratio. In our test on 51 measured crystals, with r²SCAN's elastic constants, Slack's was typically off by a factor of 2.6, either way. The ground state's own program gives the stresses. Our own scripts fit the elastic constants to them, and apply the published formulas."}, "structure": {"cell": {"a": 6.174, "c": 6.448}, "sites": [["Fe", "4f", 0.1552, 0.1552, 0], ["Ga", "4c", 0, 0.5, 0], ["Ga", "8j", 0.3438, 0.3438, 0.2627]], "relaxed_in": "AM05", "starting_structure": "a measured one from the Crystallography Open Database"}, "values": {"longitudinal_sound_speed_of_a_polycrystal_in_km/s": 5.54, "shear_sound_speed_of_a_polycrystal_in_km/s": 3.24, "Debye_mean_of_the_sound_speeds_in_km/s": 3.58, "highest_sound_speed_in_any_direction_in_km/s": 5.82, "lowest_sound_speed_in_any_direction_in_km/s": 2.68, "acoustic_impedance_of_a_polycrystal_in_MRayl": 39.7, "Debye_temperature_from_the_elastic_constants_in_K": 428, "least_lattice_thermal_conductivity_at_300_K_by_Cahill's_model_in_W/(m_K)": 0.96, "lattice_thermal_conductivity_at_300_K_by_Slack's_formula_in_W/(m_K)": 10.4}, "notes_on_the_results": {"notes": ["Sound, from the elastic constants by VASP's AM05: in a polycrystal 5.54 km/s lengthwise and 3.24 in shear, from a bulk modulus of 120 GPa, a shear modulus of 75.4 GPa and a density of 7.16 g/cm³. Its acoustic impedance is 39.7 MRayl.", "The three waves' speeds in km/s are 5.55, 3.56 and 3.53 along a; 4.74, 3.56 and 3.56 along c. Over all directions they range from 2.68 to 5.82.", "Debye temperature: 428 K, from a mean speed of 3.58 km/s, which is over the single crystal's directions and weights the slowest waves most.", "Cahill's model gives 0.96 W/(m K) at 300 K for the conductivity that its lattice would have as a glass, which is roughly the least that it could have.", "Slack's formula gives 10 W/(m K) at 300 K, for 16 atoms in the primitive cell and a Grüneisen parameter of 1.45, which is only guessed from Poisson's ratio, 0.24. No scattering of phonons was calculated."]}, "run_times": {"this_calculation": ["The learned potential PET-OMat, finite-difference Hessian to precondition DFT's relaxation, 4 runs (16 atoms): 9 s each on 4 vCPUs (AMD EPYC), summing to 36 s.", "VASP, AM05 relaxation in a fixed cell for the elastic constants, 4 runs (16 atoms, 900 k-points): from 13 min (3 steps) to 36 min (2 steps) on 32 vCPUs (AMD EPYC), summing to 89 min.", "Together these used 48 vCPU-hours."]}}